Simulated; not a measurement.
{"formula": "TlNiAsBr6", "space_group": "P312", "property": "magnetic ground state among collinear orders", "method": {"name": "r²SCAN+U+rVV10 (U = 2.4 eV on Ni)", "program": "dft", "known_error": "On oxides and halides with a U in our tests, it told rightly whether a magnet has a net moment or is an antiferromagnet in 158 of 184, missed measured ordered moments by 0.3 μB on average, and gave an order to 10 of 11 that really have none. Its competing phases and elements may have used any of our builds. Put on one zero, their energies agreed within 0.13 meV per atom in nine of ten, but about one magnetic run in fifty ended in another state."}, "notes": ["The moments are spins alone, and a site's is that within a sphere whose radius is about 0.4 of its atom's shortest bond.", "The values with spin–orbit coupling rest on a further run, with no atom moved and the spins started along c. All the others leave it out.", "In our tests on five chlorides and bromides, the gap in r²SCAN with a U was up to 1.5 eV too narrow."], "caution": "Some of these results are doubtful; see the notes after them.", "values": {"magnetic_order": "antiferromagnetic", "kind_of_order_is_decided_in_this_method": true, "net_moment_μB_per_formula_unit": 0.0, "site_moments_μB": {"Ni": [1.64, -1.64], "Br": [0.04, -0.04]}, "with_spin_orbit": {"sizes_of_spin_moments_μB": {"Ni": 1.63}}, "without_it_on_the_same_k_points": {"sizes_of_spin_moments_μB": {"Ni": 1.64}}, "list_of_orders": [{"order": "the ground state's order (spins opposed in none of the Ni–Ni pairs at 6.71 Å and all at 7.19 Å)", "energy_meV_per_magnetic_atom": -2.0}, {"order": "spins opposed in 2/3 of the Ni–Ni pairs at 6.71 Å and all at 7.19 Å", "energy_meV_per_magnetic_atom": -1.6}, {"order": "spins opposed in 2/3 of the Ni–Ni pairs at 6.71 Å and none at 7.19 Å", "energy_meV_per_magnetic_atom": -1.6}, {"order": "parallel spins", "energy_meV_per_magnetic_atom": 0}]}, "structure": {"cell": {"a": 6.71, "c": 7.187}, "sites": [["Tl", "1a", 0, 0, 0], ["Ni", "1d", "1/3", "2/3", 0.5], ["As", "1f", "2/3", "1/3", 0.5], ["Br", "6l", 0.0104, 0.3725, 0.7088]], "relaxed_in": "r²SCAN+U+rVV10 (U = 2.4 eV on Ni)", "starting_structure": "a calculated one from the Alexandria database"}, "ground_state": {"method": "r²SCAN+U+rVV10", "program": "dft", "energy_above_hull_meV_per_atom": 60}, "notes_on_the_results": {"notes": ["By their coarse meshes of k-points, the list's energies can be several meV off.", "Spins are parallel out to 6.71 Å, and opposed in all of the Ni–Ni pairs at 7.19 Å and in all at 9.83 Å. The spins form alternating (001) layers, 7.2 Å apart. With its spins parallel, the net moment is 2.00 μB per formula unit, which counts the spin outside the spheres too.", "This is the lowest state found from five collinear starts. The list's distances and energies, per Ni, are from rougher runs with fewer k-points, on the structure relaxed from parallel spins. With the full k-points, and relaxed only where that promised a gain, this state lies 1.3 meV per Ni below parallel spins. Relaxing this order promised next to no gain, so its structure is the one to which the parallel start relaxed. The list leaves out the state without moments, which lies at +2002."]}}